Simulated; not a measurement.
{"material": "amorphous Zn₆₄Sn₃₆ oxide", "nominal_atomic_percent": {"O": 57.63, "Sn": 15.25, "Zn": 27.12}, "how_its_cells_were_made": "The learned potential PET-MAD-S 1.6 cooled 6 melts of about 99 atoms (starting temperature 3300 to 3800 K) at 72 to 84 K/ps, with its pressure corrected to DFT's, to 45% of their starting temperature, and then to 300 K in a few ps. VASP, in r²SCAN+rVV10 without spin, then relaxed each glass's atoms and volume at 0 K. Springs kept the hot anions from pairing. So fast a quench leaves more disorder than a real glass has, and the composition may really crystallise or unmix.", "cell": "Number 6 of 6. One cell's values scatter about the glass's.", "atoms_in_the_cell": {"O": 57, "Sn": 15, "Zn": 27}, "structure": {"method": "A learned potential's quench, last relaxed in r²SCAN+rVV10 by our DFT code.", "cubic_cell_side_angstrom": 10.661, "positions_angstrom": {"O": [[5.99, 0.72, 9.3], [8.99, 9.25, 6.22], [10.45, 1.03, 6.08], [2.62, 9.52, 3.47], [6.8, 5.94, 9.74], [10.43, 8.92, 9.15], [7.59, 3.29, 8.11], [8.22, 2.0, 0.67], [0.82, 3.75, 3.48], [0.71, 6.75, 5.92], [1.93, 8.77, 0.77], [10.2, 10.66, 0.77], [5.67, 7.79, 6.98], [1.28, 0.37, 8.24], [9.62, 7.64, 0.66], [3.56, 10.46, 7.0], [6.36, 10.32, 6.94], [4.23, 9.34, 9.4], [4.94, 2.5, 6.82], [8.91, 0.78, 8.34], [5.19, 7.98, 1.58], [1.94, 4.65, 8.77], [0.69, 2.74, 0.39], [5.19, 6.71, 4.32], [3.29, 4.79, 5.84], [3.09, 3.78, 2.6], [8.01, 10.38, 3.64], [2.26, 7.3, 8.93], [8.38, 2.63, 3.21], [5.33, 10.0, 4.16], [0.1, 8.56, 3.39], [7.7, 1.79, 5.93], [1.16, 5.77, 0.61], [2.82, 1.48, 4.55], [6.45, 4.41, 5.1], [2.45, 0.86, 1.74], [5.01, 10.57, 1.55], [7.57, 10.13, 1.1], [7.9, 6.43, 6.0], [5.32, 2.19, 3.06], [6.54, 4.99, 2.24], [3.32, 2.29, 9.17], [8.96, 4.64, 0.14], [4.18, 5.58, 0.83], [2.33, 6.66, 3.4], [10.64, 0.68, 3.25], [10.33, 6.16, 8.98], [9.44, 4.09, 6.02], [4.51, 5.29, 8.09], [7.56, 7.71, 3.05], [3.24, 7.85, 6.09], [10.4, 2.92, 8.75], [9.09, 5.63, 3.6], [1.05, 9.59, 5.92], [7.76, 8.47, 9.04], [1.87, 2.76, 6.61], [5.8, 3.06, 0.25]], "Sn": [[6.47, 1.59, 7.59], [0.74, 7.57, 10.28], [3.94, 0.57, 3.19], [9.42, 2.42, 7.09], [1.1, 10.02, 2.11], [3.43, 3.6, 7.59], [4.55, 6.29, 6.24], [4.87, 3.83, 1.79], [8.89, 0.84, 2.2], [1.74, 8.04, 4.71], [6.45, 9.32, 2.58], [7.06, 6.0, 4.01], [0.18, 4.45, 10.04], [10.26, 10.06, 7.57], [1.96, 0.8, 6.26]], "Zn": [[1.23, 6.1, 7.61], [5.94, 6.49, 0.59], [7.56, 10.5, 5.48], [6.09, 9.32, 8.83], [8.88, 9.34, 10.46], [3.38, 5.75, 9.72], [6.67, 2.63, 4.39], [10.05, 10.02, 4.65], [1.49, 2.49, 2.14], [1.5, 1.88, 9.45], [8.16, 3.84, 1.66], [2.44, 3.5, 4.66], [1.63, 5.21, 2.4], [9.72, 3.69, 4.11], [7.47, 4.64, 6.71], [4.87, 9.35, 5.96], [4.0, 0.57, 8.87], [9.73, 6.07, 5.5], [4.04, 6.91, 2.7], [7.1, 4.06, 9.85], [8.55, 6.63, 9.84], [3.0, 8.77, 7.93], [3.87, 9.2, 0.6], [9.61, 1.56, 10.07], [9.45, 7.31, 2.55], [7.65, 7.98, 7.14], [6.3, 1.15, 0.49]]}}, "density": {"method": "The volume that VASP's r²SCAN+rVV10 gave after the learned potential's quench.", "known_error": "It was 4% from the measured density (root mean square) in 45 oxide glasses and dense films.", "g_per_cm3": 6.11}, "thermal_conductivity": {"method": "Calculated by the harmonic theory of Allen and Feldman, in r²SCAN+rVV10 without spin, by our plane-wave PAW DFT code. That relaxed the cell's atoms again at its volume, to 0.003 eV/Å, and found its force constants by perturbation theory, at 500 eV and Γ. They were interpolated to 4×4×4 wavevectors, with the long-ranged forces of the Born charges. A mode's diffusivity sums its couplings to the others by the heat flux, and we gave that sum's delta function a Gaussian's standard deviation of 1 meV, which is four spacings of the lower half of the modes. The modes have Bose–Einstein statistics, and the structure is frozen at every temperature. Anharmonicity, the long free paths of sound waves, any electrons' heat and a film's interfaces are left out.", "known_error": "It usually reads low, and it failed its check on films. For about 55 bulk oxide glasses at room temperature, it gave a median 0.8 of the measured value, and 0.65 to 1.1 for eight in ten. About a quarter of those were measured as diffusivities, which we multiplied by our own heat capacities. For 19 oxide and nitride films the median was 0.8 too, but that range was 0.5 to 1.6, and it predicted the changes between one laboratory's films no better than assuming none. In–Zn and In–Ga–Zn oxides read 0.45 to 0.75, and no oxide of Hf or Zr could be checked. Other temperatures are nearly unchecked, and the cold values can be much lower still, as Si₃N₄'s was at 100 K.", "at_300_k_w_per_m_k": 0.798, "along_x_y_and_z_at_300_k_w_per_m_k": [0.791, 0.847, 0.757], "by_temperature_w_per_m_k": {"100 K": 0.443, "150 K": 0.587, "200 K": 0.685, "250 K": 0.752, "300 K": 0.798, "400 K": 0.853, "500 K": 0.883, "600 K": 0.9}}, "dielectric_response": {"method": "Perturbation theory in r²SCAN+rVV10 by our DFT code, on a shifted 2×2×2 mesh, with the ions' part from the harmonic modes at Γ. One soft mode can dominate that part in a cell.", "known_error": "These weren't themselves checked against measurements. In 356 oxide cells both constants were a median 2% above those of a method in VASP, whose static constant erred by about 25% against measured oxides. That one was 1.6 to 1.8 times too high for five of nine films with much La or Zr, and only 0.4 to 0.6 of the four highest measured constants, those of Nb₂O₅, SrTa₂O₆, LaLuO₃ and a bismuth borate.", "electronic_dielectric_constant": 4.22, "static_dielectric_constant": 12.9, "mean_born_charges_e": {"O": -2.06, "Sn": 3.94, "Zn": 2.16}}, "run_times": ["r²SCAN+rVV10 relaxation, perturbation theory with a field and Allen–Feldman sums in our DFT code (99 atoms): 613 s on 16 vCPUs (AMD EPYC)."]}